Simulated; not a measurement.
{"formula": "V5O9", "space_group": "P-1", "property": "relaxed structure and formation energy", "method": {"name": "r²SCAN+U (U = 1 eV on V)", "program": "dft", "known_error": "On oxides and halides with a U in our tests, it missed measured formation enthalpies by 0.03 eV per atom and volumes by 1% on average. Its competing phases and elements may have used any of our builds. Put on one zero, their energies agreed within 0.13 meV per atom in nine of ten, but about one magnetic run in fifty ended in another state."}, "notes": ["A learned potential took the relaxation's first steps, and DFT finished it. No distortion of lower symmetry was looked for, except any that an order of spins or orbitals brings, so the crystal may be unstable against one.", "The hull is built from a list of measured and predicted phases of these elements, in the same method. Most of those were relaxed by a learned potential and then loosely by DFT, which in a few left the potential's cell as it was.", "The energies of the metals with a U, and of O₂, F₂ and Cl₂, each have a shift that is fitted to measured formation enthalpies.", "A label such as V1 counts that element's sites, in the structure's order.", "The formation energy is relative to V's fitted energy and O₂'s fitted energy.", "r²SCAN+U can choose the wrong magnetic order, or give one to a crystal that really has none."], "caution": "Some of these results are doubtful; see the notes after them.", "values": {"formation_energy_eV_per_atom": -2.495, "energy_above_hull_meV_per_atom": 1, "band_gap_eV": 0.0, "states_at_fermi_level_per_eV_per_atom": 0.12, "unenhanced_sommerfeld_coefficient_mJ_per_K2_per_mol_of_atoms": 0.28, "density_g_per_cm3": 4.67, "volume_Å3_per_atom": 10.13, "magnetic_order": "ferromagnetic", "kind_of_order_is_decided_in_this_method": true, "net_moment_μB_per_formula_unit": 7.0, "dimensions_of_bonding": 3, "is_polar": false, "nearest_neighbours_Å": {"V–O": 1.72}, "neighbours": {"V1, V2, V3 and V5": "6 O at 1.73 to 2.21 Å [VO₆ octahedron, uneven bonds, angles 74 to 108°]", "V4": "6 O (1 at 1.72 and 5 at 1.95 to 2.15 Å) [VO₆ octahedron, uneven bonds, angles 75 to 108°]", "V6": "6 O at 1.88 to 2.08 Å [VO₆ octahedron, uneven bonds, angles 81 to 101°]", "O1 and O2": "3 V (1 at 1.72 to 1.73 and 2 at 1.97 to 2.17 Å)", "O3, O4, O5 and O7": "3 V at 1.78 to 2.02 Å", "O6, O8 and O9": "4 V at 1.95 to 2.21 Å"}, "shortest_distances_of_other_pairs_Å": {"V–V": 2.81}, "lowest_mixture_of_other_formulas": [{"formula": "V6O11", "space_group": "P-1", "share_of_atoms": 0.607, "formation_energy_eV_per_atom": -2.491, "structure_is_from": "the Materials Project"}, {"formula": "V4O7", "space_group": "P-1", "share_of_atoms": 0.393, "formation_energy_eV_per_atom": -2.505, "structure_is_from": "the Materials Project"}], "energy_above_that_mixture_meV_per_atom": 1}, "measured": ["Measured at an unlisted temperature: a = 5.472 Å, b = 7.002 Å, c = 8.352 Å, α = 69.50°, β = 75.09° and γ = 71.01° (Journal of Solid State Chemistry, 1991; COD 1008536). The relaxed volume is 1.4% larger. In the measured cell, the relaxed fractional coordinates put every atom within 0.08 Å of its measured place.", "The measured enthalpy of formation is −2.512 eV per atom, at 298 K, taken here to be of the form with space group P-1 (quoted by Yang et al., Calphad: Computer Coupling of Phase Diagrams and Thermochemistry, 2015).", "A measured enthalpy of formation is usually for about 298 K, and from the elements in their standard states. It includes zero-point motion and the heat that the compound and its elements take up from 0 K, which a calculated formation energy leaves out.", "Measured: band gap 0.2 eV.", "Measured: formation enthalpy -3393 kJ/mol, or -2.512 eV/atom (powder, 298.15 K, combustion calorimetry).", "Measured: formation enthalpy -3393 kJ/mol (powder, 298.15 K, combustion calorimetry).", "Measured: volume 9.99 Å³/atom (diffraction).", "Measured: volume 10.00 Å³/atom (diffraction)."], "structure": {"cell": {"a": 5.5, "b": 6.962, "c": 8.405, "alpha": 70.55, "beta": 74.75, "gamma": 71.83}, "sites": [["V", "1a", 0, 0, 0], ["V", "1c", 0, 0.5, 0], ["V", "2i", 0.2659, 0.1832, 0.5754], ["V", "2i", 0.2781, 0.6776, 0.5833], ["V", "2i", 0.3599, 0.6634, 0.1962], ["V", "2i", 0.3594, 0.1449, 0.2125], ["O", "2i", 0.0281, 0.688, 0.756], ["O", "2i", 0.0636, 0.7022, 0.4194], ["O", "2i", 0.0907, 0.696, 0.0789], ["O", "2i", 0.2526, 0.9631, 0.136], ["O", "2i", 0.2873, 0.9961, 0.7942], ["O", "2i", 0.3113, 0.9643, 0.4647], ["O", "2i", 0.3718, 0.3498, 0.9772], ["O", "2i", 0.4087, 0.3488, 0.3269], ["O", "2i", 0.419, 0.3679, 0.633]], "relaxed_in": "r²SCAN+U (U = 1 eV on V)", "before_relaxation": {"source": "a measured one from the Crystallography Open Database", "space_group": "P-1", "cell": {"a": 5.472, "b": 7.002, "c": 8.352, "alpha": 69.5, "beta": 75.09, "gamma": 71.01}, "sites": [["V", "1a", 0, 0, 0], ["V", "1c", 0, 0.5, 0], ["V", "2i", 0.2776, 0.1763, 0.5753], ["V", "2i", 0.2829, 0.6731, 0.5795], ["V", "2i", 0.3466, 0.6634, 0.203], ["V", "2i", 0.35, 0.1549, 0.208], ["O", "2i", 0.0272, 0.6879, 0.7593], ["O", "2i", 0.063, 0.7005, 0.4184], ["O", "2i", 0.085, 0.6939, 0.0793], ["O", "2i", 0.2566, 0.9657, 0.1373], ["O", "2i", 0.2822, 0.9892, 0.8004], ["O", "2i", 0.3109, 0.9667, 0.4596], ["O", "2i", 0.3743, 0.3509, 0.977], ["O", "2i", 0.4056, 0.3499, 0.3226], ["O", "2i", 0.4173, 0.3655, 0.6333]]}}, "notes_on_the_results": {"notes": ["The states at the Fermi level are averaged over about 0.1 eV. Its bands overlap so little that this average may be what gives it most of them, so they and the Sommerfeld coefficient are only rough.", "Through their 6 O, V1 and V2 each share edges with 2 V, and corners with 8 V (V–O–V 125 to 135°). Through their 6 O, V3 and V4 each share a face with 1 V, edges with 3 V, and corners with 7 V (V–O–V 123 to 137°). Through their 6 O, V5 and V6 each share edges with 3 V, and corners with 8 V (V–O–V 119 to 137°).", "Another structure of this formula, one from the Materials Project in space group P1, lies 4 meV per atom below the crystal, which counts as a tie, and has nearly the same volume.", "Occupations of the d shells' natural orbitals, out of 1 for each spin, with U = 1 eV on V: V1, majority 0.88, 0.74, 0.32, 0.30, 0.17 and minority 0.27, 0.23, 0.11, 0.10, 0.09; V2, majority 0.93, 0.85, 0.31, 0.25, 0.21 and minority 0.24, 0.20, 0.11, 0.08, 0.06; V3, majority 0.95, 0.38, 0.32, 0.29, 0.26 and minority 0.28, 0.26, 0.18, 0.16, 0.10; V4, majority 0.95, 0.35 × 2, 0.33, 0.27 and minority 0.28, 0.25, 0.18, 0.15, 0.09. Other sites are left out.", "The electrons with a U may settle in several states, and this is the lowest that a search found in this cell.", "Any gap is under 0.05 eV, as the valence and conduction bands touch or nearly do.", "The crystal comes out as a metal with its U, which suits insulators: a U favours moments, and an order of charges or orbitals that would open a gap can be missed."]}, "run_times": {"relaxation_and_ground_state": ["The learned potential PET-OMat, first guess at the structure, which DFT may not use (28 atoms): 11 s on 4 vCPUs (AMD EPYC).", "r²SCAN+U single point, 48 runs: from 14 s (28 atoms, 100 k-points, light settings) to 4.4 min (56 atoms, 48 k-points, spin-polarised, light settings) on 16 vCPUs, summing to 62 min.", "r²SCAN+U single point, 7 runs (28 atoms, spin-polarised): from 19 s to 77 s (both of those: 24 k-points, light settings) on 4 vCPUs, summing to 4.1 min.", "r²SCAN+U search for the lowest filling of the orbitals, 2 runs (28 atoms, 12 k-points, spin-polarised, light settings): 38 s to 2.4 min each on 4 vCPUs.", "r²SCAN+U relaxation, 6 runs (spin-polarised): from 83 s (28 atoms, 80 k-points, 9 steps) to 5.2 min (56 atoms, 40 k-points, 13 steps) on 16 vCPUs (AMD EPYC), summing to 20 min.", "r²SCAN+U relaxation (56 atoms, 45 k-points, spin-polarised, 14 steps): 15 s on one H100 GPU.", "r²SCAN+U single point, 8 runs (spin-polarised): from 81 s (28 atoms, 100 k-points, light settings) to 18 min (56 atoms, 48 k-points, light settings) on 16 vCPUs (AMD EPYC), summing to 38 min.", "r²SCAN+U single point (56 atoms, 48 k-points, spin-polarised, light settings): 8.7 min on 32 vCPUs (AMD EPYC).", "r²SCAN+U single point, with its SCF unconverged (56 atoms, 48 k-points, spin-polarised, light settings): 8.6 min on 16 vCPUs (AMD EPYC).", "r²SCAN+U single point with band energies, 5 runs (28 atoms, 336 k-points, spin-polarised): from 46 s (bands at 15 k-points) to 1.9 min (bands at 30 k-points) on 16 vCPUs, summing to 6.4 min.", "r²SCAN+U single point with band energies (28 atoms, 336 k-points, bands at 60 k-points, spin-polarised): 5 s on one H100 GPU.", "Together these used 41 vCPU-hours and 20 s of an H100."]}}